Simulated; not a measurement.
{"formula": "K2P2S6", "space_group": "Immm", "property": "lattice thermal conductivity", "of": {"temperature_K": 300}, "method": {"name": "harmonic phonons by finite displacements in r²SCAN+rVV10", "program": "Our DFT code for the forces and phonopy 4.13 for the interpolation, with our own scripts for the force constants and sums", "known_error": "In our tests of r²SCAN, 11 of 136 crystals with a measured structure had an imaginary mode, and in 7 crystals whose lowest mode was at 20i to 73i cm⁻¹, VASP's lay within 9 cm⁻¹ of it."}, "notes": ["Wavevectors q are in the reciprocal axes of the conventional cell.", "The remaining notes are on the crystal's structure and ground state.", "The gap in r²SCAN+rVV10 is typically 20 to 30% too narrow, by our tests."], "caution": "Some of these results are doubtful; see the notes after them.", "structure": {"cell": {"a": 6.828, "b": 8.12, "c": 9.082}, "sites": [["K", "4g", 0, 0.2581, 0], ["P", "4i", 0, 0, 0.3383], ["S", "4h", 0, 0.1926, 0.5], ["S", "8m", 0.2478, 0, 0.2267]], "relaxed_in": "r²SCAN+rVV10", "starting_structure": "a calculated one from the Materials Project"}, "values": {"conductivity_W_per_m_K": null}, "ground_state": {"method": "r²SCAN+rVV10", "program": "our DFT code", "energy_above_hull_meV_per_atom": 0, "magnetic_order": "none"}, "notes_on_the_results": {"notes": ["No conductivity was calculated, since the Boltzmann equation needs every phonon to be real.", "There are imaginary modes at 3 of the 6 wavevectors that were calculated. The lowest calculated mode is 15i cm⁻¹ at q = (0, 0, 2/3). It has 75% of its kinetic energy on S and 23% on K. S moves furthest. So the crystal would probably distort at 0 K, unless zero-point motion prevents it. Heat can make such a structure stable, which harmonic phonons can't show."]}, "run_times": {"this_property": ["Our DFT code, r²SCAN+rVV10 single point, 2 runs (10 atoms): 10 s (108 k-points) and 13 s (128 k-points) on 4 vCPUs (AMD EPYC).", "Our DFT code, r²SCAN+rVV10 single point, 52 runs: from 6 s (10 atoms, 128 k-points) to 24 s (30 atoms, 36 k-points) on 16 vCPUs (AMD EPYC), summing to 14 min.", "Our DFT code, r²SCAN DFPT permittivity and Born charges with their ground state (10 atoms, 72 k-points, further k-points of its own for the field's response): 21 s on 16 vCPUs (AMD EPYC).", "phonopy, phonon spectrum and thermal properties from given force constants (10 atoms): 4 s on 4 vCPUs (AMD EPYC).", "phonopy, phonon density of states from given force constants (10 atoms): 2 s on 4 vCPUs (AMD EPYC).", "Together these used 3.8 vCPU-hours."]}}